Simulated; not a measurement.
{"formula": "C9H8BrIOSe", "space_group": "P2_1", "property": "relaxed structure and formation energy", "method": {"name": "r²SCAN+rVV10", "program": "dft", "known_error": "On molecular and organic crystals with hydrogen in our tests, none with a Hubbard U, it put 14 formation energies 0.1 eV per atom below their measured enthalpies, and made volumes 5% too small, on average. Its competing phases and elements may have used any of our builds. Put on one zero, their energies agreed within 0.13 meV per atom in nine of ten, but about one magnetic run in fifty ended in another state."}, "notes": ["The values with spin–orbit coupling rest on a further run, with no atom moved. All the others leave it out.", "The hull is built from a list of measured and predicted phases of these elements, in the same method. Most of those were relaxed by a learned potential and then loosely by DFT, which in a few left the potential's cell as it was.", "The formation energy leaves out zero-point energy, which matters with so much hydrogen.", "The cohesive energy is relative to free atoms, and not to free molecules.", "An organic compound can lie far above the hull and still keep, since its bonds change only over high barriers.", "The groups are judged by their atoms' distances, and leave out bonds to metals.", "A label such as C1 counts that element's sites, in the structure's order.", "Our list of phases has no other structure of this formula, so none was compared.", "In a crystal of molecules, the gap in r²SCAN+rVV10 was typically 35 to 45% narrower than by G₀W₀ in our tests."], "structure": {"cell": {"a": 11.616, "b": 4.149, "c": 11.968, "beta": 108.87}, "sites": [["C", "2a", 0.0075, 0, 0.1994], ["C", "2a", 0.0224, 0.2658, 0.628], ["C", "2a", 0.0533, 0.8371, 0.3063], ["C", "2a", 0.1151, 0.5842, 0.8436], ["C", "2a", 0.1437, 0.357, 0.671], ["C", "2a", 0.1917, 0.5126, 0.7786], ["C", "2a", 0.2492, 0.2237, 0.236], ["C", "2a", 0.3622, 0.2435, 0.2325], ["C", "2a", 0.47, 0.3708, 0.3288], ["H", "2a", 0.0134, 0.6415, 0.4556], ["H", "2a", 0.1513, 0.7107, 0.9269], ["H", "2a", 0.1482, 0.7673, 0.3401], ["H", "2a", 0.2321, 0.2919, 0.3168], ["H", "2a", 0.2867, 0.5818, 0.8111], ["H", "2a", 0.4508, 0.7158, 0.6617], ["H", "2a", 0.4933, 0.6099, 0.3034], ["H", "2a", 0.5141, 0.0859, 0.5195], ["O", "2a", 0.4452, 0.3901, 0.4376], ["Se", "2a", 0.111, 0.1063, 0.1086], ["I", "2a", 0.4069, 0.1064, 0.0822], ["Br", "2a", 0.2452, 0.2738, 0.5771]], "relaxed_in": "r²SCAN+rVV10", "before_relaxation": {"source": "a measured one from the Crystallography Open Database", "space_group": "P2_1", "cell": {"a": 11.689, "b": 4.407, "c": 12.123, "beta": 110.23}, "sites": [["C", "2a", 0.0142, 0, 0.2046], ["C", "2a", 0.0178, 0.282, 0.6305], ["C", "2a", 0.0636, 0.838, 0.3117], ["C", "2a", 0.1024, 0.627, 0.833], ["C", "2a", 0.1341, 0.384, 0.6699], ["C", "2a", 0.1823, 0.537, 0.7755], ["C", "2a", 0.2518, 0.223, 0.2377], ["C", "2a", 0.3664, 0.258, 0.2348], ["C", "2a", 0.4701, 0.397, 0.3267], ["H", "2a", 0.0088, 0.6697, 0.4386], ["H", "2a", 0.1264, 0.7662, 0.8943], ["H", "2a", 0.1444, 0.7749, 0.3409], ["H", "2a", 0.225, 0.315, 0.298], ["H", "2a", 0.2652, 0.58, 0.8074], ["H", "2a", 0.4581, 0.772, 0.6607], ["H", "2a", 0.4861, 0.5945, 0.3001], ["H", "2a", 0.4907, 0.0087, 0.5165], ["O", "2a", 0.4495, 0.43, 0.4348], ["Se", "2a", 0.1167, 0.0882, 0.1136], ["I", "2a", 0.4027, 0.1508, 0.0809], ["Br", "2a", 0.243, 0.3085, 0.5857]]}}, "values": {"formation_energy_eV_per_atom": -0.012, "energy_above_hull_meV_per_atom": 262, "cohesive_energy_eV_per_atom": 4.61, "band_gap_eV": 2.71, "gap_is_direct": false, "least_direct_gap_eV": 2.74, "density_g_per_cm3": 2.54, "volume_Å3_per_atom": 13.0, "magnetic_order": "none", "formation_energy_with_spin_orbit_eV_per_atom": -0.011, "band_gap_with_spin_orbit_eV": 2.71, "least_direct_gap_with_spin_orbit_eV": 2.74, "covalent_groups_of_non_metals_per_formula_unit": {"C9H8BrIOSe": 1}, "dimensions_of_bonding": 0, "is_polar": true, "nearest_neighbours_Å": {"H–O": 1.0, "C–H": 1.08, "C–C": 1.33, "C–Se": 1.89, "C–Br": 1.9, "C–I": 2.11}, "neighbours": {"C1": "2 C at 1.39 Å (120° apart) and 1 Se at 1.91 Å", "C2, C3, C4 and C6": "1 H at 1.08 Å and 2 C at 1.39 Å (C–C–C 119 to 120°)", "C5": "2 C at 1.39 Å (122° apart) and 1 Br at 1.90 Å", "C7": "1 H at 1.09 Å, 1 C at 1.33 Å and 1 Se at 1.89 Å (C–C–Se 126°)", "C8": "2 C at 1.33 and 1.50 Å (126° apart) and 1 I at 2.11 Å", "C9": "2 H at 1.10 Å (107° apart), 1 O at 1.42 Å and 1 C at 1.50 Å (O–C–C 111°)", "H1, H2, H3, H4, H5, H6 and H7": "1 C at 1.08 to 1.10 Å", "H8": "1 O at 1.00 Å, facing 1 O at 1.64 Å (O–H···O 175°)", "O": "1 H at 1.00 Å and 1 C at 1.42 Å", "Se": "2 C at 1.89 and 1.91 Å (97° apart)", "I": "1 C at 2.11 Å", "Br": "1 C at 1.90 Å"}, "lowest_mixture_of_other_formulas": [{"formula": "C", "share_of_atoms": 0.369}, {"formula": "CH4", "space_group": "I-43m", "share_of_atoms": 0.298, "formation_energy_eV_per_atom": -0.258, "structure_is_from": "the Materials Project"}, {"formula": "(H3O)Br", "space_group": "R3m", "share_of_atoms": 0.238, "formation_energy_eV_per_atom": -0.827, "structure_is_from": "the Materials Project"}, {"formula": "SeI3", "space_group": "C2/m", "share_of_atoms": 0.064, "formation_energy_eV_per_atom": -0.006, "structure_is_from": "OQMD"}, {"formula": "Se", "share_of_atoms": 0.032}], "energy_above_that_mixture_meV_per_atom": 262}, "measured": ["Measured at an unlisted temperature: a = 11.689 Å, b = 4.407 Å, c = 12.123 Å and β = 110.23° (Journal of Organic Chemistry, 2004; COD 4021278). The relaxed volume is 6.9% smaller. In the measured cell, the relaxed fractional coordinates put every atom but H within 0.19 Å of its measured place, and every H within 0.50 Å. A measured place of H is often rough, above all where it was found with X-rays, which hardly see H and put it too near the atom that it is bonded to.", "Measured: volume 13.95 Å³/atom (293 K, diffraction)."], "notes_on_the_results": {"notes": ["DFT reaches this structure both by itself and after a learned potential has taken the relaxation's first steps. No distortion of lower symmetry was looked for, except any that an order of spins or orbitals brings, so the crystal may be unstable against one.", "Its volume ends 7% smaller than in the measured structure from which it began. The calculation leaves out thermal and zero-point expansion.", "The strongest bonds, judged by their lengths, form separate C₉H₈OSeIBr groups, and the shortest contact between those is H–O at 1.64 Å. Between atoms other than H it is O–O at 2.63 Å.", "The formation energy is relative to graphite, H₂ molecules, O₂ molecules, trigonal Se, solid I₂ and solid Br₂.", "No moments survive from a start with parallel spins.", "The band gap is indirect, from the zone-boundary point k = (0, 0, 0.5) to Γ. At their nearest, the two edges' k-points lie 0.28 Å⁻¹ apart. The least direct gap lies at Γ. Here k is in the reciprocal axes of the conventional cell."]}, "run_times": {"relaxation_and_ground_state": ["The learned potential PET-MAD, first guess at the structure, which DFT may not use (42 atoms): 33 s on 4 vCPUs (AMD EPYC).", "r²SCAN+rVV10 single point, 3 runs (42 atoms): from 10 s (15 k-points) to 28 s (18 k-points, spin-polarised) on 16 vCPUs (Intel Xeon), summing to 57 s.", "r²SCAN+rVV10 relaxation, 4 runs (42 atoms): from 14 s (18 k-points, 2 steps) to 64 s (18 k-points, 14 steps) on 16 vCPUs (Intel Xeon), summing to 2.8 min.", "r²SCAN+rVV10 single point with band energies, 2 runs (42 atoms, 18 k-points): 17 s (bands at 27 k-points) and 54 s (bands at 67 k-points) on 16 vCPUs (Intel Xeon).", "r²SCAN+rVV10+SOC single point with band energies (42 atoms, 15 k-points, bands at 13 k-points): 38 s on 16 vCPUs (Intel Xeon).", "Together these used 91 vCPU-minutes."]}}